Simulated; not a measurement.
{"formula": "Y2CuAu3Si4", "space_group": "P-4m2", "property": "Bader charges", "method": {"name": "r²SCAN, with Bader's analysis of the density", "program": "our DFT code", "known_error": "In our tests on over 100 crystals, our DFT code's and VASP's mean charges of an element differed by 0.01 e in the median, and by about 0.3 e at most, in perchlorates, where our DFT code's match a calculation with all the electrons."}, "notes": ["Sites are numbered by element in the order of the structure's list, and are given only where an element's atoms differ by 0.05 e or more.", "A Bader charge is not an oxidation state: in a salt it's usually smaller, and in an alloy it also counts how the atoms share the space.", "Our own script averages the atoms' charges, and gives any maximum of the density on a bond between two like atoms of a non-metal or metalloid to those atoms.", "Electrons between the atoms, as in an electride, count as an atom's unless the density has a maximum there.", "The values leave out spin–orbit coupling."], "values": {"mean_charges_e": {"Y": 1.78, "Cu": -0.15, "Au": -1.46, "Si": 0.24}, "charges_of_unlike_sites_e": {"Au1": -1.31, "Au2": -1.54, "Si1": 0.44, "Si2": 0.44, "Si3": 0.04}, "mean_basin_volumes_Å3": {"Y": 15.4, "Cu": 13.8, "Au": 24.1, "Si": 15.5}}, "structure": {"cell": {"a": 4.073, "c": 10.774}, "sites": [["Y", "2g", 0, 0.5, 0.2311], ["Cu", "1a", 0, 0, 0], ["Au", "1b", 0.5, 0.5, 0], ["Au", "2g", 0, 0.5, 0.6427], ["Si", "1c", 0.5, 0.5, 0.5], ["Si", "1d", 0, 0, 0.5], ["Si", "2g", 0, 0.5, 0.8687]], "relaxed_in": "r²SCAN", "starting_structure": "a calculated one from the Alexandria database"}, "ground_state": {"method": "r²SCAN", "program": "our DFT code", "energy_above_hull_meV_per_atom": 58, "magnetic_order": "none"}, "run_times": {"this_property": ["Our DFT code, r²SCAN single point with Bader charges (10 atoms, 486 k-points): 35 s on 4 vCPUs (AMD EPYC)."]}}